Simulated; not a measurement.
{"fragment": "Mo(N(CH3)2)(NH2)", "formula": "MoC2H8N2", "face": "β-Mo₂N(001)", "about": "Part of a network of reactions for the thermal atomic layer deposition of Mo2N on itself. The slab was cut from the crystal at rev-vdW-DF2's lattice (a = 4.244, c = 7.987 Å), and is 10.3 Å thick, with its lowest 67% of atoms held and Mo and N outermost. In rev-vdW-DF2 it had the lowest surface energy of 12 endings with the film's own formula, of 8 low-index faces that aren't polar, each in its smallest cell. In rev-vdW-DF2's tests of this slab with Cl, CO and an adatom, a finer k-mesh than the energies' moved an energy of adsorption by up to 0.03 eV (1.3%), a wider cell (where the site was the same) by 0.01 eV (0.4%), and more held layers by 0.01 eV (0.6%), where the percentages are of those energies' mean size. In rev-vdW-DF2 3.5% of the bulk crystal's phonon modes are imaginary, down to 125i cm⁻¹, so it may distort, though this slab didn't. By that functional's static energies this ending would take up more N wherever the film is stable, so a lone fragment here binds to a face that would probably be partly covered. Vibrations are taken on a rigid slab, so by the reduced mass the stretch of a bond to one of its N, other than H's, can be a quarter or more too low. The film is taken to be this form of the crystal, though it may grow in another, or be amorphous.", "method": "Plane-wave PAW DFT. rev-vdW-DF2 made the structures and vibrations, from starts that learned potentials proposed, and r²SCAN+rVV10, optB88-vdW and RPBE are single points on those structures. optB88-vdW is close kin to rev-vdW-DF2, so their agreement shows little, and RPBE has no dispersion, so it binds large fragments too weakly. A star marks what is adsorbed. Each fragment is alone in its cell on a clean face, where a film that grows is crowded and rough. Energies are electronic, with no zero-point energy unless they say so. The slab is Mo72N36, with its lowest 72 atoms held, in a cell of 1.08 nm² by 27.5 Å, with a dipole correction. Its k-mesh is 2×2 shifted for structures and 3×3 shifted for energies, which are extrapolated from a Gaussian smearing of 0.2 eV. Each energy had a search for lower electronic states. rev-vdW-DF2's also tested for a magnet, and the other methods have spin only where it found one. Free molecules and solids were relaxed in rev-vdW-DF2 too, in cells and meshes of their own, and each method has one cutoff for them and the slab. Atoms count as bonded within 1.22 times the sum of their covalent radii plus 0.1 Å, and hollows of different stacking aren't told apart. Wavenumbers are with the slab held still, so by the reduced mass the stretch of a bond to one of its atoms is too low, by up to about half where that atom is much the lighter.", "search": "The learned potential PET-MAD relaxed 112 starts, which were made by docking it at random sites. It then tried 96 changes to the lowest. Another learned potential relaxed 144 more starts. DFT relaxed 3 of the proposed structures.", "known_errors": ["Against 9 binding energies of H, O and small molecules on Ru, Rh and Ir, derived from measurements, the mean absolute error was 0.33 eV (29% of the mean size) in rev-vdW-DF2, 0.49 (43%) in r²SCAN+rVV10, 0.33 (29%) in optB88-vdW and 0.29 (25%) in RPBE. In rev-vdW-DF2, all of them were too strong. RPBE's error is mostly that of NH₃ and two alkanes, which it binds too weakly or not at all. In rev-vdW-DF2, 7 differences between them of over 0.2 eV (0.61 on average) were 25% off, and 100% had the right sign. So rev-vdW-DF2 missed our pass mark (0.2 eV and 25%, with differences under 50% off and 85% right in sign). Trends between faces are barely tested. No measured case had a halogen, a precursor or a large ligand, or was on Mo or a compound.", "In all 26 whole reactions that were checked against tabulated enthalpies (of metal halides, carbonyls and RuO₄), all four methods put the way from the gaseous precursor to the film too far uphill, by a mean 1.6 to 1.9 eV a molecule (47% to 57% of the mean size). Their spread doesn't show this error, and how it's shared among the steps is unknown.", "A random 75 early fragments were searched again, about three times as hard and from another seed. In rev-vdW-DF2 that found a state over 0.1 eV lower (3% of a mean formation energy) in 6 of them, by at most 0.8 eV. The larger ones among them had had about 50 to 65 starts on PET-MAD, where later ones have 112."], "formation_energy_eV": {"reaction": "Mo(solid) + 2 CH4(g) + 2 NH3(g) → Mo(N(CH3)2)(NH2)* + 3 H2(g)", "rev-vdW-DF2": 0.34, "r²SCAN+rVV10": 0.46, "optB88-vdW": 0.11, "RPBE": 2.17, "range": "2.06 eV, 268% of their mean size (0.35 eV without RPBE)", "signs": "agree"}, "in_rev-vdW-DF2": {"bonded": "Mo to 4 Mo; N to 1 Mo (×2)", "bonds_to_the_slab_Å": {"Mo1–Mo(s)": [2.28, 2.79, 2.8, 3.0], "N6–Mo(s)": [2.2], "N11–Mo(s)": [2.18]}, "own_bonds_Å": {"Mo1–N6": 2.14, "C2–N6": 1.48, "N6–C7": 1.47, "Mo1–N11": 2.1}, "bader_charge_e": -0.43, "bader_charges_e": {"Mo1": 0.62, "C2": 0.3, "N6": -1.1, "C7": 0.29, "N11": -1.2}, "work_function_eV": {"clean": 4.15, "with_it": 3.45}, "d_band_centre_of_the_bonded_atoms_when_clean_eV": -0.3, "largest_move_of_a_slab_atom_Å": 0.36, "wavenumbers_cm-1": "89 101 112 150 170 190 219 233 264 286 298 365 432 504 521 594 682 695 900 1006 1061 1102 1114 1193 1369 1394 1416 1425 1435 1439 1479 2838 2857 2901 2910 3002 3009 3311 3402", "poses_and_their_eV_above_it_on_the_structures_mesh": [["Mo to 4 Mo; N to 1 Mo (×2)", 0.0], ["Mo to 4 Mo; N to 1 Mo (×2)", 0.05]], "structure_Å": "Mo1 0.00 0.00 1.60; C2 2.71 -0.61 2.79; H3 3.66 -1.16 2.71; H4 2.43 -0.57 3.86; H5 2.87 0.41 2.42; N6 1.65 -1.29 2.01; C7 1.41 -2.60 2.64; H8 2.32 -3.24 2.57; H9 1.18 -2.48 3.72; H10 0.57 -3.12 2.17; N11 -1.32 1.59 1.96; H12 -2.28 1.40 2.27; H13 -0.97 2.40 2.48; Mo(s) -1.13 -1.12 -0.03; Mo(s) 1.66 1.66 -0.27; Mo(s) -1.19 1.77 -0.21; Mo(s) 1.78 -1.20 -0.19"}, "run_times": ["a search for a fragment's poses with the learned potential PET-MAD (121 atoms): 1,514 s on 16 vCPUs (Intel Xeon).", "relaxations with a learned potential, and not DFT (121 atoms): 32 s on one shared H100.", "rev-vdW-DF2 relaxation of a slab, 4 runs (108 to 121 atoms): 56 to 936 s each on 16 vCPUs (AMD EPYC, Intel Xeon).", "rev-vdW-DF2 single point on a slab, with a search for lower electronic states, 3 runs (108 to 121 atoms): 31 to 1,487 s each on 16 vCPUs (AMD EPYC, Intel Xeon).", "r²SCAN+rVV10 single point on a slab, with a search for lower electronic states, 2 runs (108 to 121 atoms): 227 to 246 s each on 16 vCPUs (AMD EPYC).", "optB88-vdW single point on a slab, with a search for lower electronic states, 2 runs (108 to 121 atoms): 95 to 256 s each on 16 vCPUs (Intel Xeon).", "RPBE single point on a slab, with a search for lower electronic states, 2 runs (108 to 121 atoms): 65 to 122 s each on 16 vCPUs (AMD EPYC, Intel Xeon).", "rev-vdW-DF2 force constants of an adsorbate by finite differences in the DFT code, 3 runs (121 atoms): 628 to 917 s each on 16 vCPUs (AMD EPYC, Intel Xeon)."]}